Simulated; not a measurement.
{"series": "W on Zn in MgZnO₂", "what_changes": "the dopant's concentration, and with it the shape of its ordered array", "about": "These values are gathered from the members' own records, and the series may have further members that aren't given here. A pair of members is compared in the methods that have both. The methods disagree on it if two put it in opposite orders, each by more than any stated margin, and it's otherwise too close to tell if one is within that margin. Signs are counted likewise. A percentage is null where the mean size is within the margin. Agreement between methods doesn't show that they're right.", "quantities": [{"quantity": "free electrons for each dopant, with holes negative", "methods_and_checks": ["Plane-wave PAW calculations in VASP 6.6.1 (our patched build) of ordered supercells with the undoped lattice, on r²SCAN's structures (with rVV10 in a layered host), with no spin–orbit coupling. Our own script unfolds their bands onto the host's."], "members": [{"member": "3.12% of the Zn sites (6.6×10²⁰ cm⁻³)", "note": "It lowers its site's symmetry to the point group 1. Another site or form lies close, and the other methods might prefer it. In r²SCAN, TASK and LAK it has a moment. In r²SCAN and LAK a band edge isn't well defined. In TASK other states lie between the host's edges, so the cell's own gap is narrower.", "r²SCAN": 0.0, "TASK": 0.0, "LAK": 0.0}, {"member": "6.25% of the Zn sites (1.3×10²¹ cm⁻³)", "note": "It lowers its site's symmetry to the point group 1. Another site or form lies close, and the other methods might prefer it. In HSE06, r²SCAN, TASK and LAK it has a moment. In HSE06, r²SCAN, TASK and LAK a band edge isn't well defined.", "HSE06": 0.0, "r²SCAN": 0.0, "TASK": 0.0, "LAK": 0.0}, {"member": "12.5% of the Zn sites (2.6×10²¹ cm⁻³)", "note": "Here the host is distorted throughout the cell, which changes its bands too. Another site or form lies close, and the other methods might prefer it. In HSE06, r²SCAN, TASK and LAK it has a moment. In HSE06, r²SCAN, TASK and LAK a band edge isn't well defined.", "HSE06": 0.0, "r²SCAN": 0.0, "TASK": 0.0, "LAK": 0.0}], "agreement": {"margin": 0.15, "all methods": {"on_each_member's_sign": {"agree": 0, "disagree": 0, "too_close_to_tell": 3}, "on_each_pair's_order": {"agree": 0, "disagree": 0, "too_close_to_tell": 3}}, "TASK against r²SCAN": {"on_each_member's_sign": {"agree": 0, "disagree": 0, "too_close_to_tell": 3}, "on_each_pair's_order": {"agree": 0, "disagree": 0, "too_close_to_tell": 3}, "mean_difference": 0.0, "mean_absolute_difference_as_percent_of_the_mean_size": null, "mean_absolute_difference_in_changes_between_members_as_percent_of_their_mean_size": null}, "LAK against r²SCAN": {"on_each_member's_sign": {"agree": 0, "disagree": 0, "too_close_to_tell": 3}, "on_each_pair's_order": {"agree": 0, "disagree": 0, "too_close_to_tell": 3}, "mean_difference": 0.0, "mean_absolute_difference_as_percent_of_the_mean_size": null, "mean_absolute_difference_in_changes_between_members_as_percent_of_their_mean_size": null}, "HSE06 against r²SCAN": {"on_each_member's_sign": {"agree": 0, "disagree": 0, "too_close_to_tell": 2}, "on_each_pair's_order": {"agree": 0, "disagree": 0, "too_close_to_tell": 1}, "mean_difference": 0.0, "mean_absolute_difference_as_percent_of_the_mean_size": null, "mean_absolute_difference_in_changes_between_members_as_percent_of_their_mean_size": null}}}, {"quantity": "the gap between the cell's own filled and empty bands, at the undoped lattice, in eV", "methods_and_checks": ["Plane-wave PAW calculations in VASP 6.6.1 (our patched build) of ordered supercells with the undoped lattice, on r²SCAN's structures (with rVV10 in a layered host), with no spin–orbit coupling. Our own script unfolds their bands onto the host's. It's over the k-points that were run, and counts the dopant's own bands. It's negative where they overlap, and isn't given where the carriers are clearly free or a band is partly filled."], "members": [{"member": "3.12% of the Zn sites (6.6×10²⁰ cm⁻³)", "note": "It lowers its site's symmetry to the point group 1. Another site or form lies close, and the other methods might prefer it. In r²SCAN, TASK and LAK it has a moment. In r²SCAN and LAK a band edge isn't well defined. In TASK other states lie between the host's edges, so the cell's own gap is narrower.", "r²SCAN": 0.527, "TASK": 1.351, "LAK": 0.746}, {"member": "6.25% of the Zn sites (1.3×10²¹ cm⁻³)", "note": "It lowers its site's symmetry to the point group 1. Another site or form lies close, and the other methods might prefer it. In HSE06, r²SCAN, TASK and LAK it has a moment. In HSE06, r²SCAN, TASK and LAK a band edge isn't well defined.", "HSE06": 1.555, "r²SCAN": 0.804, "TASK": 1.397, "LAK": 1.017}, {"member": "12.5% of the Zn sites (2.6×10²¹ cm⁻³)", "note": "Here the host is distorted throughout the cell, which changes its bands too. Another site or form lies close, and the other methods might prefer it. In HSE06, r²SCAN, TASK and LAK it has a moment. In HSE06, r²SCAN, TASK and LAK a band edge isn't well defined.", "HSE06": 2.155, "r²SCAN": 1.106, "TASK": 1.646, "LAK": 1.448}], "agreement": {"margin": 0.01, "all methods": {"on_each_member's_sign": {"agree": 3, "disagree": 0}, "on_each_pair's_order": {"agree": 3, "disagree": 0}}, "TASK against r²SCAN": {"on_each_member's_sign": {"agree": 3, "disagree": 0}, "on_each_pair's_order": {"agree": 3, "disagree": 0}, "mean_difference": 0.652, "mean_absolute_difference_as_percent_of_the_mean_size": 80.3, "mean_absolute_difference_in_changes_between_members_as_percent_of_their_mean_size": 49.1}, "LAK against r²SCAN": {"on_each_member's_sign": {"agree": 3, "disagree": 0}, "on_each_pair's_order": {"agree": 3, "disagree": 0}, "mean_difference": 0.258, "mean_absolute_difference_as_percent_of_the_mean_size": 31.8, "mean_absolute_difference_in_changes_between_members_as_percent_of_their_mean_size": 22.3}, "HSE06 against r²SCAN": {"on_each_member's_sign": {"agree": 2, "disagree": 0}, "on_each_pair's_order": {"agree": 1, "disagree": 0}, "mean_difference": 0.9, "mean_absolute_difference_as_percent_of_the_mean_size": 94.2, "mean_absolute_difference_in_changes_between_members_as_percent_of_their_mean_size": 98.7}}}, {"quantity": "the lattice's mean linear strain over the dopants' density, in Å³", "methods_and_checks": ["r²SCAN in VASP 6.6.1 (our patched build): the stress of an ordered supercell, relaxed at the undoped lattice, over the host's stiffness. Against measured lattices, for 17 dopants in Si, Ge, diamond, GaAs, GaSb and two oxides, the median error in the strain over the dopants' density was 0.25 Å³, or 9%, with every sign right, which passed our check. In those oxides, Nb's in SrTiO₃ was 1% too large, and Sn's in In₂O₃ 37% too small. It has no layered host."], "members": [{"member": "3.12% of the Zn sites (6.6×10²⁰ cm⁻³)", "note": "It lowers its site's symmetry to the point group 1. Another site or form lies close, and the other methods might prefer it. In r²SCAN, TASK and LAK it has a moment. In r²SCAN and LAK a band edge isn't well defined. In TASK other states lie between the host's edges, so the cell's own gap is narrower.", "r²SCAN": 2.37}, {"member": "6.25% of the Zn sites (1.3×10²¹ cm⁻³)", "note": "It lowers its site's symmetry to the point group 1. Another site or form lies close, and the other methods might prefer it. In HSE06, r²SCAN, TASK and LAK it has a moment. In HSE06, r²SCAN, TASK and LAK a band edge isn't well defined.", "r²SCAN": 2.31}, {"member": "12.5% of the Zn sites (2.6×10²¹ cm⁻³)", "note": "Here the host is distorted throughout the cell, which changes its bands too. Another site or form lies close, and the other methods might prefer it. In HSE06, r²SCAN, TASK and LAK it has a moment. In HSE06, r²SCAN, TASK and LAK a band edge isn't well defined.", "r²SCAN": 2.47}]}]}